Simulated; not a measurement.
{"formula": "SrRhZn4", "space_group": "Pmma", "property": "orbital make-up of the electronic states", "method": {"name": "r²SCAN, with Löwdin's projections of the states", "program": "our DFT code", "known_error": "In our tests on 61 crystals, our DFT code and VASP agreed within 0.05 eV on a centre and 1 point on a share nine times in ten, but another choice of orbitals often changes a share by 10 to 60% of itself, and typically moves a centre by 0.1 eV, or by 0.3 for an early metal's d and 0.7 for a metal's p."}, "notes": ["Our DFT code projects the states on free atoms' orbitals, made orthogonal by Löwdin's method, and our own script averages over energy, so counts and shares are approximate.", "A shell's centre is the mean energy of the middle 80% of its filled states, over all its element's atoms, and its marks are the means around their 10% and 90% points. Its count includes its share of the bonds, so a formally empty shell has one too.", "In our tests against measurement (in arXiv:1505.05245 and arXiv:2007.11150), r²SCAN put the d states of Zn and Cd 1.6 to 3.2 eV too high.", "Energies are from the Fermi level, and states are counted down to −12 eV, or −17 for Zn 3d. A shell may have gaps between its marks, so its centre is a mean and needn't be a level. Weight in a distant band can pull a mark far out, and the centre too.", "Densities of states are of both spins, and are converged to about 5%, except beside narrow peaks and in dips. Those at the Fermi level are averaged over about 0.1 eV, so beside a steep edge they take in its tail.", "The empty d shell of Sr is projected on for the shares, and not for the counts.", "The d shell of Sr is wide enough to take in part of the neighbours' states, so its weight at the Fermi level can be too high."], "caution": "Some of these results are doubtful; see the notes after them.", "values": {"filled_shells": {"Rh 4d": {"electrons_per_atom": 9.0, "centre_eV": -2.42, "lower_mark_eV": -4.5, "upper_mark_eV": -1.2}, "Zn 3d": {"electrons_per_atom": 10.0, "centre_eV": -7.31, "lower_mark_eV": -7.8, "upper_mark_eV": -6.9}}, "states_at_the_fermi_level_per_eV_per_atom": 0.37, "mean_states_per_eV_per_atom_in_ranges_from_the_fermi_level": {"−1.5 to 0 eV": 0.42, "−0.3 to 0 eV": 0.41, "0 to 0.3 eV": 0.36, "0 to 1.5 eV": 0.42}, "shares_at_the_fermi_level_percent": {"Sr 4d": 23, "Rh 4d": 16, "Zn 3d": 1, "the rest": 60}, "states_at_the_fermi_level_per_eV_per_atom_of_its_element": {"Sr 4d": 0.5, "Rh 4d": 0.36, "Zn 3d": 0.007}}, "structure": {"cell": {"a": 7.839, "b": 4.018, "c": 7.349}, "sites": [["Sr", "2e", 0.25, 0, 0.4003], ["Rh", "2e", 0.25, 0, 0.803], ["Zn", "2a", 0, 0, 0], ["Zn", "2f", 0.25, 0.5, 0.0461], ["Zn", "4j", 0.0574, 0.5, 0.7411]], "relaxed_in": "r²SCAN", "starting_structure": "a guess, made by putting other elements into a known structure and scaling its cell"}, "ground_state": {"method": "r²SCAN", "program": "our DFT code", "energy_above_hull_meV_per_atom": 50, "magnetic_order": "none"}, "notes_on_the_results": {"notes": ["Within 1.5 eV of the Fermi level the density of states, per eV and atom and averaged over about 0.1 eV, is highest (0.78) at the lower end of that range. Within 1.5 eV of the Fermi level it is lowest (0.31) at the upper end of that range.", "The rest of the states lies in shells that aren't named, such as most elements' outer s, or in no orbital, as between the atoms. At the Fermi level it is so large that the named shells are a poor description. Most metals' empty p shells aren't projected on, so their neighbours' counts and shares take in part of that weight."]}, "run_times": {"this_property": ["Our DFT code, r²SCAN single point with density of states, 2 runs (12 atoms, 225 k-points, 1,296-point k-mesh for the density of states): 29 to 32 s each on 16 vCPUs (AMD EPYC).", "Of these, the runs added for the analysis of the shells (methods run: r²SCAN) used 7.7 vCPU-minutes.", "Of these, the runs added for the analysis of the Fermi level (methods run: r²SCAN) used 8.5 vCPU-minutes.", "A calculation may also rest on runs that weren't added for it."]}}